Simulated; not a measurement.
{"film": "amorphous MgAl₂O₄", "guest": "Au", "charge": "+1", "method": "Plane-wave PAW DFT in our DFT code, at Γ, in fixed periodic cells with one added atom of the guest. Many starts were proposed by a learned potential, and r²SCAN found every structure here, with a cutoff of 330 eV, coarse grids and a held total spin. Energies are single points at those structures, with a free spin and the program's search for lower electronic states, in r²SCAN, r²SCAN+rVV10 and PBEsol at 570 eV, and in HSE06 and DD-PBE0 at 510 eV. (The cutoffs are smooth, and the program's warnings quote their upper ends, 10% higher.) Another method may prefer another site, spin or path than r²SCAN's. DD-PBE0 is PBE0 with 1/ε∞ of exact exchange, here 0.36. A full shell with a wide gap was tested for a magnetic state only in r²SCAN. There is no spin–orbit coupling, and no thermal or zero-point term. A cell's highest filled and lowest empty Kohn–Sham levels are given where they lie at the guest, shifted for its images, which can put them outside the gap.", "cells": "The film is modelled by 6 periodic cells, with no surface, which were chosen from 8 for a low energy and a wide gap. First the learned potential PET-MAD-S 1.6 quenched them from the melt at a median rate of about 60 K/ps, with springs to keep hot anions from pairing. r²SCAN, in an earlier build of our DFT code, then aged each by keeping whichever of over 100 local disturbances lowered it, and r²SCAN+rVV10 relaxed it to zero stress. This record uses 2 of them.", "check_against_measurements": "This film and charge haven't been checked. In the method's main check, which it missed, singly charged ions' barriers in SiO₂ and As₂Se₃ were about a quarter too low. Six looser comparisons were from 56% too low to 31% too high, and four disputed or doubtful measurements were missed by factors of 2 to 9.", "known_errors": "Cells' barriers scatter by a median 21% of their mean. A missed chain leaves a barrier too high, and a missed site too low. Searched twice as hard from another seed, 11 barriers under 2.8 eV moved by a mean of 7% (37% at worst). Higher ones are usually too high: 11 moved by a mean of 12% (39% at worst), mostly downwards. The RPA, at r²SCAN's structures, differed from 113 full shells' barriers by a mean of 4%, and VASP's r²SCAN from 14 barriers by 1%. In cells four times as large, 9 barriers at charge +1 moved by a mean of 1.4%, and 3 other saddles weren't found again. Real films have rarer and deeper traps, and other defects, than a few small cells do.", "film_alone": {"atoms_in_a_cell": {"Al": 30, "Mg": 15, "O": 60}, "density_g_per_cm3": 3.11, "r²SCAN_permittivity_at_Γ_as_a_median_of_three_cells": {"static": 8.49, "optical": 2.79}, "gap_at_Γ_eV": {"r²SCAN": 4.29, "r²SCAN+rVV10": 4.22, "PBEsol": 3.54, "HSE06": 5.33, "DD-PBE0": 7.17}}, "definitions": "A cell's barrier is the highest top on the lowest chain of hops found that takes the guest from its lowest site to a site at least 10 Å away, and counts from the lowest site. The search, in r²SCAN, pulled the guest from the low sites in many directions, ran elastic bands between some of them, converged the saddles that mattered, and relaxed to both sides of each. The other methods were run only at the first site and r²SCAN's one or two highest tops, so they can miss their own highest. It's that atom's own barrier, with no field and no other defect. The charge is the whole cell's, and the barrier has no correction for its images. The film's strain energy is that of its atoms as they stand, with the guest taken away, over the untouched film. Its lasting change compares the last site with the first, each emptied and relaxed. Two of the film's atoms count as bonded up to 0.33 Å over their covalent radii's sum, unless both are Si, Ge, B or P and they share two or more N, O or C neighbours. A bond is listed as broken or made only if their distance also changes by over 0.5 Å, and a metal's contacts with metals, Si or Ge aren't listed.", "this_charge's_mean_energy_over_the_stablest_at_mid-gap_eV": {"r²SCAN": 0.0, "HSE06": 0.0}, "mean_barrier_eV": {"r²SCAN": 2.39, "r²SCAN+rVV10": 2.38, "PBEsol": 2.02, "HSE06": 2.31, "DD-PBE0": 2.38}, "methods_spread_percent_of_r²SCAN's": 15, "methods_agree_on_the_cells'_order": true, "rates": {"about": "log₁₀ of the rate a second of such a move, from each method's mean barrier, with an assumed prefactor of 10¹³ a second, no field, and the film and the charge unchanged. An error of 0.2 eV is 1.5 powers of ten at 400 °C.", "100 °C": {"r²SCAN": -19.3, "r²SCAN+rVV10": -19.1, "PBEsol": -14.3, "HSE06": -18.2, "DD-PBE0": -19.1, "r²SCAN's_slowest_and_fastest_cells": [-21.5, -16.9]}, "400 °C": {"r²SCAN": -4.9, "r²SCAN+rVV10": -4.8, "PBEsol": -2.1, "HSE06": -4.3, "DD-PBE0": -4.8, "r²SCAN's_slowest_and_fastest_cells": [-6.1, -3.6]}}, "by_cell": {"cell 1": {"search": "5 paths that a learned potential proposed, 407 pulls and 17 bands met 128 sites and 48 converged saddles, in 11,860 force calls, of which the last 4,154 gained little or nothing.", "barrier_eV": {"r²SCAN": 2.22, "r²SCAN+rVV10": 2.19, "PBEsol": 1.79, "HSE06": 2.19, "DD-PBE0": 2.31}, "r²SCAN": {"lowest_site": {"film's_bonds_changed": "none", "neighbours_Å": "O 2.03, O 2.04, Al 2.83", "guest's_Bader_charge_e": 0.3, "cell's_moment_μB": 0, "film's_strain_energy_eV": 0.9, "atoms_within_3.6_Å_of_the_guest_xyz": "O 0.47 1.90 -0.55; O -0.91 -1.49 1.05; O 2.30 -1.20 0.85; Al -1.23 -0.35 2.46; Al -0.93 1.99 -1.72; Al 2.34 -1.21 -1.02; O -1.95 -1.30 -1.62; Mg -0.22 2.67 1.19; O -2.41 1.60 -0.61; O -1.21 1.39 2.32; Mg 0.90 -2.27 1.79; O 2.73 0.54 -1.40; Al 2.25 2.04 -0.74; Al -2.15 -2.34 0.03; Al -3.02 0.01 -1.10; O -1.49 0.85 -2.93; O 1.54 -2.95 -0.96; O 1.70 -1.32 -2.76; O 2.01 0.81 2.76; O 0.22 -0.98 3.37"}, "highest_top": {"distance_from_the_lowest_site_Å": 7.1, "film's_bonds_changed_since_then": {"broken": {"Al–O": 2, "Mg–O": 5}, "made": {"Al–O": 6, "Mg–O": 4}}, "neighbours_Å": "O 2.01, O 2.25, O 2.39, Al 2.65", "guest's_Bader_charge_e": 0.3, "cell's_moment_μB": 0, "highest_filled_level": {"over_the_film's_valence_edge_eV": 0.19, "share_on_the_guest": 0.47}, "film's_strain_energy_eV": 2.98, "atoms_within_3.6_Å_of_the_guest_xyz": "O -1.65 1.11 0.33; O 1.62 -1.28 0.88; O 1.14 -0.45 -2.05; O 2.44 0.98 -0.12; Al 2.42 -0.79 -0.73; Al -2.48 -0.42 1.06; Mg -2.24 1.03 -1.63; O -1.40 -0.62 2.60; Mg -0.38 -2.59 1.62; O -2.10 -2.17 0.62; Al 1.72 2.52 -0.65; Al 2.20 -0.53 2.36; O 0.36 2.70 -1.80; Al -1.58 2.77 0.92; O -3.25 -0.49 -0.66; Mg -0.39 -1.02 -3.22; O 1.22 0.63 3.23"}, "hops": [{"top_eV": 1.96, "neighbours_at_the_top_Å": "O 2.07, O 2.13, O 2.44, Al 2.46, O 2.54, Al 2.54, Al 2.66, Mg 2.77", "next_site_eV": 1.15, "neighbours_there_Å": "O 1.95, O 2.02, Mg 2.62, Al 3.01", "guest_moves_Å": 2.5, "film's_largest_move_Å": 0.8}, {"top_eV": 1.96, "top_is": "a site with next to no barrier beside it", "neighbours_at_the_top_Å": "O 2.04, O 2.12, O 2.43, Al 2.44, Al 2.51, O 2.56, Mg 2.79", "next_site_eV": 0.66, "neighbours_there_Å": "O 1.96, O 2.03, Mg 2.56, O 2.62", "guest_moves_Å": 1.3, "film's_largest_move_Å": 1.1, "lesser_sites_passed": 3}, {"top_eV": 2.1, "neighbours_at_the_top_Å": "O 2.17, O 2.25, O 2.35, Mg 2.52, Al 2.85", "next_site_eV": 0.45, "neighbours_there_Å": "O 2.02, O 2.04, O 2.48, Mg 2.57", "guest_moves_Å": 2.7, "film's_largest_move_Å": 1.5, "lesser_sites_passed": 2}, {"top_eV": 2.22, "neighbours_at_the_top_Å": "O 2.01, O 2.25, O 2.39, Al 2.65", "next_site_eV": 1.42, "neighbours_there_Å": "O 1.97, O 1.98, Mg 2.56", "guest_moves_Å": 3.5, "film's_largest_move_Å": 0.9, "lesser_sites_passed": 2}, {"top_eV": 2.22, "neighbours_at_the_top_Å": "O 2.05, O 2.25, O 2.51, Mg 2.75", "next_site_eV": 0.83, "neighbours_there_Å": "O 2.11, O 2.13, Al 2.90, Al 2.93", "guest_moves_Å": 3.3, "film's_largest_move_Å": 1.2, "lesser_sites_passed": 3}, {"top_eV": 2.07, "neighbours_at_the_top_Å": "O 2.12, O 2.20, O 2.49, Al 2.78", "next_site_eV": 1.99, "neighbours_there_Å": "O 2.05, O 2.09", "guest_moves_Å": 2.1, "film's_largest_move_Å": 2.2, "lesser_sites_passed": 3}], "film's_bonds_changed_at_the_end": {"broken": {"Al–O": 4}, "made": {"Al–O": 3, "Mg–O": 1}}, "lasting_change_in_the_film_eV": 0.0}}, "cell 2": {"search": "3 paths that a learned potential proposed, 278 pulls and 15 bands met 96 sites and 26 converged saddles, in 7,754 force calls, of which the last 4,069 gained little or nothing.", "barrier_eV": {"r²SCAN": 2.56, "r²SCAN+rVV10": 2.57, "PBEsol": 2.26, "HSE06": 2.43, "DD-PBE0": 2.45}, "r²SCAN": {"lowest_site": {"film's_bonds_changed": "none", "neighbours_Å": "O 2.13, O 2.14, O 2.62, Mg 3.01", "guest's_Bader_charge_e": 0.4, "cell's_moment_μB": 0, "highest_filled_level": {"over_the_film's_valence_edge_eV": 0.11, "share_on_the_guest": 0.51}, "film's_strain_energy_eV": 1.02, "atoms_within_3.6_Å_of_the_guest_xyz": "O 0.28 0.41 2.07; O -0.59 -0.07 -2.06; O 2.07 1.59 0.02; O -2.71 0.75 -0.16; Al -2.09 0.86 -1.78; Mg -2.74 -1.23 0.18; Mg 2.29 0.98 1.91; Al -0.90 -0.65 2.95; Al -0.79 -1.82 -2.55; O 2.01 0.09 -2.55; O -2.00 -1.67 1.96; O 0.54 -2.72 -1.86; Al -0.27 2.29 2.52; O -2.18 -2.22 -1.42; Al 2.84 1.20 -1.54; Al 1.35 3.20 0.01; O -0.06 3.34 1.08; O -1.98 1.75 2.32; O 1.18 -3.18 1.05"}, "highest_top": {"distance_from_the_lowest_site_Å": 10.2, "film's_bonds_changed_since_then": {"broken": {"Mg–O": 3}, "made": {"Mg–O": 4}}, "neighbours_Å": "O 2.07, O 2.34, O 2.35, O 2.60, Al 2.67", "guest's_Bader_charge_e": 0.37, "cell's_moment_μB": 0, "highest_filled_level": {"over_the_film's_valence_edge_eV": -0.05, "share_on_the_guest": 0.47}, "film's_strain_energy_eV": 1.88, "atoms_within_3.6_Å_of_the_guest_xyz": "O -1.83 -0.63 0.72; O 0.22 1.55 -1.74; O 1.41 -1.16 -1.48; O 2.24 -0.59 1.17; O 0.05 0.99 2.46; Al 0.70 0.01 -2.58; Al 2.75 -0.46 -0.53; Mg -1.89 1.00 1.96; Al 1.85 0.83 2.14; Al -1.66 -2.23 1.32; O -0.93 -0.46 -2.93; O -2.61 1.40 -1.04; O 2.79 1.26 -0.80; Al -1.42 1.99 -2.15; Al -3.27 0.01 -0.20; O -0.12 -3.01 1.65; Mg 1.88 -2.55 1.51"}, "hops": [{"top_eV": 1.8, "neighbours_at_the_top_Å": "O 2.05, O 2.42, O 2.57, Mg 2.62, Al 2.65, Al 2.66", "next_site_eV": 0.89, "neighbours_there_Å": "O 2.05, O 2.13, O 2.62, Mg 2.64, Mg 2.78, Al 2.94", "guest_moves_Å": 4.5, "film's_largest_move_Å": 0.4}, {"top_eV": 2.43, "neighbours_at_the_top_Å": "O 2.06, O 2.21, O 2.42, O 2.53, Mg 2.57", "next_site_eV": 1.71, "neighbours_there_Å": "O 2.00, O 2.04, Al 2.38, O 2.40, Mg 3.10", "guest_moves_Å": 3.4, "film's_largest_move_Å": 0.5, "lesser_sites_passed": 1}, {"top_eV": 2.52, "neighbours_at_the_top_Å": "O 2.07, O 2.20, O 2.37, O 2.45", "next_site_eV": 1.76, "neighbours_there_Å": "O 2.04, O 2.10, Mg 2.60", "guest_moves_Å": 2.3, "film's_largest_move_Å": 1.8, "lesser_sites_passed": 2}, {"top_eV": 2.56, "neighbours_at_the_top_Å": "O 2.07, O 2.34, O 2.35, O 2.60, Al 2.67", "next_site_eV": 1.77, "neighbours_there_Å": "O 1.97, O 2.02", "guest_moves_Å": 2.4, "film's_largest_move_Å": 0.4}], "film's_bonds_changed_at_the_end": {"broken": {"Mg–O": 3}, "made": {"Mg–O": 3}}, "lasting_change_in_the_film_eV": 0.0}}}, "run_times": ["further relaxations at one charge, in r²SCAN at the searches' cutoff, in our DFT code, 2 runs (106 atoms): 52 to 62 s each on one H100.", "a stretch of the search for hops, in r²SCAN at the searches' cutoff, in our DFT code, 4 runs (106 atoms): 288 to 821 s each on one H100.", "searches for saddles and their ends with a learned potential, and not DFT, 4 runs (106 atoms): 409 to 592 s each on one shared H100.", "saddles from proposed paths, in r²SCAN at the searches' cutoff, in our DFT code, 2 runs (106 atoms): 59 to 95 s each on one H100.", "bands that could complete a lower chain, in r²SCAN at the searches' cutoff, in our DFT code, 2 runs (106 atoms): 41 to 48 s each on one H100.", "single points in r²SCAN, with the search for lower states, in our DFT code, 7 runs (105 to 106 atoms): 50 to 501 s each on 8 vCPUs (AMD EPYC 9755).", "single points in r²SCAN, then r²SCAN+rVV10, then PBEsol, with the search for lower states, in our DFT code, 6 runs (106 atoms): 106 to 143 s each on 8 vCPUs (AMD EPYC 9755).", "single points in HSE06, then DD-PBE0, with the search for lower states, in our DFT code, 6 runs (106 atoms): 14 to 29 s each on one H100.", "relaxations of the film with the guest taken out, in r²SCAN at the searches' cutoff, in our DFT code, 2 runs (105 atoms): 233 to 394 s each on 4 vCPUs (AMD EPYC 9755)."]}